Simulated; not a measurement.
{"formula": "SrTiO3", "space_group": "R-3", "property": "band gap", "method": {"name": "HSE06, without phonons or spin–orbit coupling, but for the values that name the coupling", "program": "dft"}, "notes": ["HSE06's band edges were sought on its k-mesh, at points where the ground state's bands lie at or near their edges, and where its own levels pointed to a narrower gap. So a place that symmetry doesn't fix is usually taken from those bands, and is only rough.", "Coordinates of k are in the reciprocal axes of the conventional cell."], "caution": "The crystal's structure or ground state is in some doubt; see the notes after the results.", "structure": {"cell": {"a": 5.378, "c": 15.838}, "sites": [["Sr", "6c", 0, 0, 0.131], ["Ti", "6c", 0, 0, 0.3468], ["O", "18f", 0.007, 0.4199, 0.9276]], "relaxed_in": "r²SCAN", "starting_structure": "a calculated one from the Open Quantum Materials Database"}, "values": {"band_gap_eV": 5.4, "gap_type": "indirect, but nearly direct", "valence_top_at": "near k = (0.02, 0.34, 0.87)", "conduction_bottom_at": "zone-boundary point k = (0, 0.5, 1)", "least_direct_gap_eV": 5.42, "least_direct_gap_at": "zone-boundary point k = (0, 0.5, 1)", "band_gap_with_spin_orbit_eV": 5.4}, "measured": ["Measured on SrTiO3 (Pm-3m): band gap 3.2 eV (298 K).", "Measured on SrTiO3 (Pm-3m): band gap 3.2 eV (powder, photoelectrochemical photocurrent spectrum).", "Measured on SrTiO3 (cubic perovskite): smallest direct gap 3.75 eV (298 K, Gamma-Gamma).", "Measured on SrTiO3 (Pm-3m): smallest direct gap 3.74 eV (photoelectrolysis quantum efficiency)."], "ground_state": {"method": "r²SCAN", "program": "dft", "energy_above_hull_meV_per_atom": 126, "band_gap_eV": 4.13, "magnetic_order": "none"}, "notes_on_the_results": {"notes": ["At their nearest, the two edges' k-points lie 0.21 Å⁻¹ apart.", "Spin–orbit coupling doesn't change the gap in r²SCAN on this structure, and so is taken not to change HSE06's.", "The remaining notes are on the crystal's structure and ground state.", "The crystal lies 126 meV per atom above another structure of this formula, one from the Materials Project in space group I4/mcm."], "on_the_method": {"known_error": "In our tests on 35 oxides of early transition metals to which it gave over 4 eV, HSE06's gap was always wider than the measured one, mostly an edge of absorption, by 1.0 eV on average."}}, "run_times": {"this_property": ["HSE06 single point with band energies (10 atoms, 50 k-points, bands at 6 k-points): 11 s on 16 vCPUs (AMD EPYC).", "r²SCAN+SOC single point with band energies (10 atoms, 81 k-points, with a search for the band edges over many further k-points): 10 s on 16 vCPUs (AMD EPYC).", "Together these used 5.6 vCPU-minutes.", "Of these, the runs added for a study of the band edges with spin–orbit coupling (methods run: r²SCAN+SOC) used 2.7 vCPU-minutes.", "A calculation may also rest on runs that weren't added for it."]}}